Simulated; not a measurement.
{"formula": "La2CoNiGe4", "space_group": "Amm2", "property": "relaxed structure and formation energy", "method": {"name": "r²SCAN", "program": "dft", "known_error": "On magnetic metals in our tests, it missed measured formation enthalpies by 0.08 eV per atom and volumes by 2% on average. Its competing phases and elements may have used any of our builds. Put on one zero, their energies agreed within 0.13 meV per atom in nine of ten, but about one magnetic run in fifty ended in another state."}, "notes": ["A learned potential took the relaxation's first steps, and DFT finished it. No distortion of lower symmetry was looked for, except any that an order of spins or orbitals brings, so the crystal may be unstable against one.", "The hull is built from a list of measured and predicted phases of these elements, in the same method. Most of those were relaxed by a learned potential and then loosely by DFT, which in a few left the potential's cell as it was.", "In our tests the cohesive energies of 22 transition metals missed by 0.4 eV per atom on average, and a compound carries its elements' errors in proportion.", "The states at the Fermi level are averaged over about 0.1 eV.", "A label such as La1 counts that element's sites, in the structure's order.", "Our list of phases has no other structure of this formula, so none was compared.", "r²SCAN puts the magnetic metals Cr, Fe and Co too low in energy beside many of their compounds, so one that has been made can seem unstable, most of all where that element is among its competing phases. In our tests, the formation energies of CoSb, Co₂P, Zr₂Co, HfCo₂, FeGe, FeSi and Cr₃Si lay about 0.1 to 0.2 eV per atom above measured ones, but those of Pt's alloys with Cr or Fe (CrPt₃, FePt, FePt₃ and Fe₃Pt) lay about as far below."], "caution": "Some of these results are doubtful; see the notes after them.", "structure": {"cell": {"a": 4.225, "b": 4.32, "c": 16.976}, "sites": [["La", "2a", 0, 0, 0], ["La", "2b", 0.5, 0, 0.218], ["Co", "2a", 0, 0, 0.7897], ["Ni", "2b", 0.5, 0, 0.4264], ["Ge", "2a", 0, 0, 0.359], ["Ge", "2a", 0, 0, 0.6517], ["Ge", "2b", 0.5, 0, 0.5648], ["Ge", "2b", 0.5, 0, 0.8589]], "relaxed_in": "r²SCAN", "before_relaxation": {"source": "a calculated one from the Open Quantum Materials Database", "space_group": "Amm2", "cell": {"a": 4.277, "b": 4.336, "c": 16.884}, "sites": [["La", "2a", 0, 0, 0], ["La", "2b", 0.5, 0, 0.2178], ["Co", "2a", 0, 0, 0.7925], ["Ni", "2b", 0.5, 0, 0.4264], ["Ge", "2a", 0, 0, 0.3581], ["Ge", "2a", 0, 0, 0.6548], ["Ge", "2b", 0.5, 0, 0.5654], ["Ge", "2b", 0.5, 0, 0.8578]]}}, "values": {"formation_energy_eV_per_atom": -0.736, "energy_above_hull_meV_per_atom": 0, "cohesive_energy_eV_per_atom": 4.83, "band_gap_eV": 0.0, "states_at_fermi_level_per_eV_per_atom": 0.33, "unenhanced_sommerfeld_coefficient_mJ_per_K2_per_mol_of_atoms": 0.78, "density_g_per_cm3": 7.35, "volume_Å3_per_atom": 19.37, "magnetic_order": "antiferromagnetic", "kind_of_order_is_decided_in_this_method": true, "net_moment_μB_per_formula_unit": 0.0, "dimensions_of_bonding": 3, "is_polar": true, "nearest_neighbours_Å": {"Co–Ge": 2.34, "Ni–Ge": 2.35, "La–Ge": 3.19}, "neighbours": {"La1": "10 Ge (2 at 3.19, 6 at 3.22 and 2 at 3.36 Å) and 4 Ni at 3.27 Å", "La2": "10 Ge (2 at 3.19, 6 at 3.22 and 2 at 3.38 Å) and 4 Co at 3.26 Å", "Co": "5 Ge (1 at 2.34, 2 at 2.42 and 2 at 2.46 Å) and 4 La at 3.26 Å", "Ni": "5 Ge (1 at 2.35, 2 at 2.40 and 2 at 2.44 Å) and 4 La at 3.27 Å", "Ge1 and Ge4": "2 Ni at 2.40 to 2.44 Å, 2 Co at 2.42 to 2.46 Å, 4 Ge at 3.02 Å and 4 La at 3.19 to 3.22 Å", "Ge2": "1 Co at 2.34 Å, 2 Ge at 2.58 Å and 6 La (4 at 3.22 and 2 at 3.36 Å)", "Ge3": "1 Ni at 2.35 Å, 2 Ge at 2.58 Å and 6 La (4 at 3.22 and 2 at 3.38 Å)"}, "shortest_distances_of_other_pairs_Å": {"Co–Ni": 3.81}, "lowest_mixture_of_other_formulas": [{"formula": "LaCoGe2", "space_group": "Cmcm", "share_of_atoms": 0.5, "formation_energy_eV_per_atom": -0.655, "structure_is_from": "the Materials Project"}, {"formula": "LaNiGe2", "space_group": "Cmcm", "share_of_atoms": 0.5, "formation_energy_eV_per_atom": -0.809, "structure_is_from": "the Materials Project"}], "energy_above_that_mixture_meV_per_atom": -3}, "notes_on_the_results": {"notes": ["The formation energy is relative to double hcp La, ferromagnetic fcc Co (lower in r²SCAN than its usual form), ferromagnetic fcc Ni and diamond Ge.", "The relaxed crystal is itself among the listed phases, one from OQMD.", "Only some starts reach its moments, and DFT often gives such a metal moments that the real one lacks, so this one's may not be real."]}, "run_times": {"relaxation_and_ground_state": ["The learned potential PET-OMat, first guess at the structure, which DFT may not use (8 atoms): 11 s on 4 vCPUs (AMD EPYC).", "r²SCAN single point, 9 runs (8 atoms): from 16 s (288 k-points, light settings) to 41 s (540 k-points) on 4 vCPUs, summing to 3.6 min.", "r²SCAN single point, 6 runs (16 atoms, spin-polarised): from 22 s (112 k-points, light settings) to 96 s (288 k-points) on 16 vCPUs (AMD EPYC), summing to 4.5 min.", "r²SCAN relaxation, 4 runs: from 14 s (8 atoms, 280 k-points, 5 steps) to 1.7 min (16 atoms, 147 k-points, spin-polarised, 6 steps) on 16 vCPUs (AMD EPYC), summing to 2.5 min.", "r²SCAN single point with band energies (16 atoms, 288 k-points, bands at 219 k-points, spin-polarised): 2.3 min on 16 vCPUs (AMD EPYC).", "Together these used 2.8 vCPU-hours."]}}